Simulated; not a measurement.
{"formula": "Mn2OF3", "space_group": "Pnma", "property": "altermagnetism and spin splitting", "method": {"name": "r²SCAN+U (U = 1.7 eV on Mn)", "program": "dft", "known_error": "Its classing of a given order agreed with a second analysis for all 137 antiferromagnets in our tests, and r²SCAN overstated the largest splitting by 40% in the one metal that we set against photoemission (Yang et al., arXiv:2405.12575)."}, "notes": ["These values belong to the calculated collinear order, which may well not be the real one, and another order would have others.", "In the calculated order, spins are parallel out to 3.13 Å, and opposed in all of the Mn1–Mn2 pairs at 3.73 Å and in all at 3.88 Å. An element's sites are numbered as they come in the structure. The real crystal's pattern can be another.", "The remaining notes are on the crystal's structure and ground state.", "In our tests on five chlorides and bromides, the gap in r²SCAN with a U was up to 1.5 eV too narrow. We have tested no fluoride, whose gap may be several eV too narrow.", "r²SCAN+U can choose the wrong magnetic order, or give one to a crystal that really has none."], "caution": "The crystal's structure or ground state is in some doubt; see the notes after the results.", "values": {"is_altermagnet": true, "largest_spin_moment_within_a_sphere_μB": 4.17, "wave_type": "d", "mean_splitting_in_the_top_1_eV_of_filled_states_eV": 0.002, "mean_splitting_in_the_bottom_1_eV_of_empty_states_eV": 0.002, "largest_splitting_in_those_filled_states_eV": 0.009, "is_clearly_below_other_sorts_of_order": null, "best_other_order_less_best_altermagnet_meV_per_magnetic_atom": 2.5}, "structure": {"cell": {"a": 10.299, "b": 6.07, "c": 5.033}, "sites": [["Mn", "4a", 0, 0, 0], ["Mn", "4c", 0.2347, 0.25, 0.4774], ["O", "4c", 0.4265, 0.25, 0.3424], ["F", "4c", 0.0874, 0.25, 0.7519], ["F", "8d", 0.1623, 0.0104, 0.2145]], "relaxed_in": "r²SCAN+U (U = 1.7 eV on Mn)", "starting_structure": "a calculated one from the Materials Project"}, "ground_state": {"method": "r²SCAN+U", "program": "dft", "energy_above_hull_meV_per_atom": 57, "magnetic_order": "antiferromagnetic"}, "notes_on_the_results": {"notes": ["It is an altermagnet, of d-wave type. No translation or inversion takes one spin's atoms to the other's, but a twofold screw rotation does. So the two spins' bands are split, with a sign that changes across two surfaces through Γ. Of the orders that were searched, the best that isn't an altermagnet lies 2.6 meV per Mn higher. That compares the best order of each sort on the structure and k-points of the search's rougher runs, and so leaves out what each gains by relaxing. An order that alternates from cell to cell is no altermagnet. For each of the 7 distinct ways to double the cell, the one that is most like this order was also run, with no atom moved from this order's own relaxed structure. The lowest of those, which alternates across the (100) planes, lies 2.5 meV per Mn higher. The energy that is given for the best other order counts the lowest of the doubled cells too.", "The splittings leave out spin–orbit coupling, and are between each band and the same band of the other spin at its k-point. A mean splitting is over a mesh of 251 k-points that is skewed to keep off the planes where symmetry allows no splitting. The largest splitting found in the top 1 eV of the filled states is 0.009 eV, between −0.48 and −0.47 eV from the valence top, at a point near k = (0.33, 0, 0.33). Bands are paired in order of energy, which understates a splitting where they cross. Here k is in the reciprocal axes of the conventional cell.", "The remaining notes are on the crystal's structure and ground state.", "Another structure of this formula, one from the Materials Project in space group Imma, lies 26 meV per atom below the crystal."]}, "run_times": {"this_property": ["r²SCAN+U single point with band energies (24 atoms, 120 k-points, bands at 125 k-points, spin-polarised): 39 s on 16 vCPUs (AMD EPYC).", "r²SCAN+U single point, 8 runs (spin-polarised): from 14 s (24 atoms, 64 k-points) to 50 s (48 atoms, 32 k-points) on 16 vCPUs, summing to 4.4 min.", "Together these used 81 vCPU-minutes."]}}